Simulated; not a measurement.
{"formula": "LaCuTe2", "space_group": "P2/m", "property": "refractive index and optical absorption", "method": {"name": "r²SCAN+rVV10 by independent particles, moved to HSE06's gap, without excitons, local fields, phonons or spin–orbit coupling", "program": "dft", "known_error": "In our tests on 54 crystals with direct gaps over 1.2 eV, it missed the refractive index measured below the gap by 3% on average, while Abbe numbers were about a quarter too high, and absorption near the edge was often only half the measured."}, "notes": ["If p, d or f levels of Te form a band edge, spin–orbit coupling mixes them, which can shrink the spread between polarisations. r²SCAN+rVV10 misplaces the f levels of La, so the transitions from or to them are unreliable.", "The onsets share the error of HSE06's gap. In our tests on 80 compounds of Cu or Ag, HSE06 missed the measured gap by 0.35 eV on average, and was usually too narrow.", "Coordinates of k are in the reciprocal axes of the conventional cell.", "The remaining notes are on the crystal's structure and ground state.", "r²SCAN+rVV10 puts Cu's and Ag's filled d levels too high, so such a compound's gap is typically 0.6 to 1.1 eV too narrow, and can close.", "With spin–orbit coupling a gap in r²SCAN+rVV10 is usually too narrow, so it needn't be nearer the real one than the gap without."], "caution": "Some of these results are doubtful; see the notes after them.", "structure": {"cell": {"a": 7.013, "b": 4.446, "c": 7.75, "beta": 90.03}, "sites": [["La", "1a", 0, 0, 0], ["La", "1f", 0, 0.5, 0.5], ["Cu", "2m", 0.346, 0, 0.666], ["Te", "2m", 0.2736, 0, 0.3337], ["Te", "2n", 0.2735, 0.5, 0.8329]], "relaxed_in": "r²SCAN+rVV10", "starting_structure": "a calculated one from the Alexandria database"}, "values": {"refractive_index_at_long_wavelengths": 3.18, "electronic_permittivity": 10.1, "refractive_index_at_589_nm": 4.02, "refractive_index_at_589_nm_by_polarisation": {"nearly perpendicular to the bc plane": 3.88, "at 9° from c": 4.03, "along b": 4.16}, "birefringence_at_long_wavelengths": 0.116, "birefringence_at_589_nm": 0.28, "abbe_number": null, "onset_of_direct_absorption_at_1_per_μm_eV": 1.41, "onset_above_band_gap_eV": 0.45, "onset_of_direct_absorption_at_10_per_μm_eV": 1.95, "direct_absorption_at_589_nm_per_μm": 15, "efficiency_of_an_ideal_solar_cell_0.5_μm_thick_by_direct_absorption_percent": 19.5}, "ground_state": {"method": "r²SCAN+rVV10", "program": "dft", "energy_above_hull_meV_per_atom": 102, "magnetic_order": "none"}, "notes_on_the_results": {"notes": ["Every transition is moved up by 0.36 eV, which makes the least direct gap 1.36 eV, as in HSE06. The band gap in HSE06 is 0.96 eV, and without phonons nothing is absorbed between the two.", "The transition across r²SCAN+rVV10's least direct gap, at the zone-boundary point k = (0.5, 0.5, −0.5), is allowed: its Kane energy 2|p|²/m is 1.84 eV, as a mean over polarisations.", "Some polarisation reaches 1 per μm at 1.37 eV, and at 1.70 eV all of them do, a spread of 0.34 eV. The first polarisation lies at 17° from a and the last at 10° from c, 84° apart.", "Up to 8 eV, the mean ε₂, smoothed by 0.1 eV, has a peak of 13 at 2.6 eV.", "Light of 589 nm lies above the direct gap, so the index there is the real part of a complex one, which we haven't tested and which can change fast with the wavelength. The mean index doesn't rise from 656 nm to 486, where it is 3.90 and 3.75, so it has no Abbe number.", "Sunlight (AM1.5G) offers 50.4 mA/cm² above the band gap of 0.96 eV, of which a film 500 nm thick on a mirror, with no reflection at its front, absorbs 32.1 by direct transitions. With only the radiative loss of a perfect absorber with that gap, a film's efficiency would be 19.5%. With so indirect a gap a real film also absorbs with a phonon's help, as silicon does, and could be far more efficient.", "Spin–orbit coupling, which is left out, narrows the least direct gap by 0.24 eV, and may move the onsets by as much.", "The remaining notes are on the crystal's structure and ground state.", "Another structure of this formula, one built by analogy with a form of LaCuSe₂, in space group P2_1/c, lies 57 meV per atom below the crystal."]}, "run_times": {"this_property": ["HSE06 single point with band energies (8 atoms, 72 k-points, bands at 3 k-points): 34 s on 16 vCPUs (Intel Xeon).", "HSE06 single point (8 atoms, 72 k-points): 33 s on 16 vCPUs (Intel Xeon).", "r²SCAN+rVV10 single point with independent-particle optics (8 atoms, 144 k-points, 72-point k-mesh for the optics, 129 bands, k·p interpolation between the k-points): 70 s on 4 vCPUs (Intel Xeon).", "r²SCAN+rVV10 single point with independent-particle optics (8 atoms, 144 k-points, 1 k-point for the optics, 38 empty bands): 36 s on 4 vCPUs (Intel Xeon).", "Together these used 25 vCPU-minutes."]}}